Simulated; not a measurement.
{"formula": "Sc3ZrSn", "space_group": "P2_1/m", "property": "Mössbauer parameters", "of": {"nucleus": "119Sn"}, "method": {"name": "r²SCAN", "program": "dft", "known_error": "In our tests its isomer shifts missed 27 measured ones by 0.12 mm/s on average, and its splittings were typically a quarter off, and too large for tin(II)."}, "notes": ["The parameters are for atoms at rest. Velocities are for the γ ray of 23.87 keV. The splitting has the sign of eQVzz, for the excited level's tabulated quadrupole moment Q of −132 mb (Stone, IAEA, INDC(NDS)-0833, 2021).", "The hyperfine field rests on the calculated magnetic order, leaves out its orbital and dipolar parts, and isn't given as a value. At Sb in Pd₂MnSb it was 15% too large (Phys. Rev. C 13, OSTI 7362589).", "The isomer shift is against CaSnO₃ or SnO₂, from the density at the nucleus by a straight line that is fitted to the measured shifts of 27 sites. How well it ranks similar crystals hasn't been tested.", "Spin–orbit coupling is left out, which can move the gradients at and beside Sn. In our tests it moved some heavy elements' by next to nothing, and Bi's in Bi₂Se₃ by over half.", "The gradients are those of the magnetic state, whose order, uneven filling of the orbitals or slight distortion can give a site a gradient or an asymmetry that the structure's symmetry forbids."], "caution": "The crystal's structure or ground state is in some doubt; see the notes after the results.", "values": {"sites": {"Sn": {"isomer_shift_mm_per_s": 1.59, "quadrupole_splitting_mm_per_s": 0.23, "Vzz_1e21_V_per_m2": -2.74, "asymmetry": 0.19, "Vzz_axis": "along b", "contact_hyperfine_field_T": null}}}, "structure": {"cell": {"a": 5.67, "b": 5.084, "c": 8.306, "beta": 106.75}, "sites": [["Sc", "2e", 0.1404, 0.25, 0.0955], ["Sc", "2e", 0.3332, 0.25, 0.4926], ["Sc", "2e", 0.7537, 0.25, 0.2838], ["Zr", "2e", 0.5057, 0.25, 0.887], ["Sn", "2e", 0.9178, 0.25, 0.6913]], "relaxed_in": "r²SCAN", "starting_structure": "a calculated one from the Alexandria database"}, "ground_state": {"method": "r²SCAN", "program": "dft", "energy_above_hull_meV_per_atom": 55, "magnetic_order": "antiferromagnetic", "kind_of_order_is_decided_in_this_method": false}, "notes_on_the_results": {"notes": ["At Sn the calculation gives a contact hyperfine field of size 11.3 T.", "By Löwdin's projections, Sn's valence shell holds 1.40 s and 3.45 p electrons, of which the p orbital along the axis of Vzz holds 1.18 electrons, and the two across it 1.14 each on average. These counts move charge from anions to cations, so they compare only between sites with like neighbours, and to about 0.03 electron. In our tests an imbalance of under 0.2 electron followed the gradient poorly. In a few test crystals an s electron was worth about +3.6 mm/s of shift, and a p electron −0.4.", "The remaining notes are on the crystal's structure and ground state.", "The magnetic order is undecided, since the lowest states are too close to rank with confidence. DFT often gives a metal weak moments that the real one lacks, so this one's may not be real."]}, "run_times": {"this_property": ["r²SCAN single point with electric field gradients, 2 runs (20 atoms, spin-polarised): 3.2 min (196 k-points) and 5.9 min (432 k-points) on 16 vCPUs (AMD EPYC).", "r²SCAN single point (20 atoms, 240 k-points, spin-polarised): 4.2 min on 16 vCPUs (AMD EPYC).", "Together these used 3.6 vCPU-hours."]}}